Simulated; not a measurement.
{"formula": "Sr2GaNbO6", "space_group": "I4/m", "property": "point defect", "of": {"defect": "Ga on Nb's site"}, "method": {"name": "r²SCAN supercell at one k-point, searched from several starting structures in PBEsol, relaxed in VASP, given its energies by single points in our DFT code, corrected for its size, and set against HSE06's band edges", "program": "VASP 6.6.1 for the supercells' structures, with our DFT code for their energies, our DFT code for the band edges and the permittivity, and pydefect 0.10.1 for the correction", "known_error": "This sort of defect wasn't checked systematically, but donors' levels deeper than 0.1 eV were 0.4 eV from measured ones on average, and anion vacancies' 0.6 eV, and localised holes were up to 0.8 eV too deep; formation energies were 0.5 eV off for Schottky and Frenkel pairs, nearly all in halides, and a like calculation of neutral oxygen vacancies was 0.8 eV off. All those tests but the oxygen vacancies' had VASP's energies for the supercells, and not our DFT code's. The cells weren't relaxed again in our DFT code, which would usually change the energies only slightly. A capture's relaxation and emission peak are more sensitive to that."}, "notes": ["Charges from +2 to −2 were calculated, in a supercell of 60 atoms whose images lie 9.6 Å apart. There, at one mean-value k-point, away from Γ, VASP relaxed 18 defect structures with PBEsol, and then, with r²SCAN, the best at each charge that the defect held. A relaxation stops, often at its first step in the second functional, once it is predicted to gain under 4 meV more in the first or 8 meV in the second, and that gain is counted. One that runs out of steps may have up to 50 meV left. The size correction (after Kumagai and Oba) uses a static permittivity of 28 to 31 by axis.", "Each charge's spin was chosen at a k-point that splits degenerate levels, and in PBEsol unless another came close there, so a higher one may be the true one. Only the nearest neighbours are listed, so longer bonds may be left out. In such a compound of Nb, HSE06's gap may be too wide as well as too narrow, and the levels' depths err with it. The edges' error also passes into the formation energies of charged states, and of those with a shallow or localised carrier.", "The remaining notes are on the crystal's structure and ground state.", "In a wide-gap oxide of Ti, V, Nb, Ta, Mo or W, the gap in r²SCAN is typically 0 to 15% below the measured edge of absorption, by our tests."], "caution": "Some of these results are doubtful; see the notes after them.", "structure": {"cell": {"a": 5.562, "c": 7.929}, "sites": [["Sr", "4d", 0, 0.5, 0.25], ["Ga", "2a", 0, 0, 0], ["Nb", "2b", 0, 0, 0.5], ["O", "4e", 0, 0, 0.2501], ["O", "8h", 0.2218, 0.2779, 0]], "relaxed_in": "r²SCAN", "starting_structure": "a calculated one from the Materials Cloud three-dimensional crystals database, as copied in the data set Massive Atomic Diversity"}, "values": {"host_band_gap_eV": 4.96, "stable_charges": null, "transition_levels": [{"charges": "0/-1", "above_valence_band_eV": null, "below_conduction_band_eV": null}, {"charges": "-1/-2", "above_valence_band_eV": 1.17, "below_conduction_band_eV": 3.79, "kind": "hole localised at the defect"}], "formation_energy_with_fermi_level_at_valence_band_top_eV": {"0": null, "-1": 3.73, "-2": 4.9}, "formation_energy_with_fermi_level_in_mid_gap_eV": -0.06, "growth_for_these_energies": {"favours_the_defect": "most", "chemical_potentials_from_elements_at_0_K_eV": {"Ga": -4.01, "Nb": -9.27}, "in_equilibrium_with": ["O₂ gas at 1000 K and 1 bar", "solid Sr₃Ga₄O₉ from the Materials Project", "solid Sr₄GaNbO₈ (structure by analogy)"]}, "opposite_growth": {"chemical_potentials_from_elements_at_0_K_eV": {"Ga": 0.0, "Nb": -1.84}, "in_equilibrium_with": ["elemental Ga", "solid Sr₅Nb₄O₁₅ from the Materials Project"], "adds_to_formation_energy_eV": 3.42}, "unpaired_electrons": {"0": null, "-1": 1, "-2": 0}, "capture_of_a_carrier": {"charge_before": -1, "captures": "electron", "zero_phonon_line_eV": 3.79, "relaxation_energy_eV": 0.97, "mean_phonon_energy_meV": 52, "huang_rhys_factor": 18.6, "classical_barrier_to_nonradiative_capture_eV": 2.04, "emission_peak_if_radiative_eV": 2.82, "emission_width_at_300_K_eV": 0.61}}, "ground_state": {"method": "r²SCAN", "program": "our DFT code", "energy_above_hull_meV_per_atom": 0, "magnetic_order": "none"}, "notes_on_the_results": {"notes": ["Aligned by the mean electrostatic potential, HSE06's valence-band top lies 0.75 eV below r²SCAN's, and its conduction-band bottom 0.35 eV above r²SCAN's, whose gap is 3.86 eV with the supercell's settings. Unless it is said below, a deep level stays put while those edges move, so its depth changes by that edge's shift.", "The formation energies and levels are from single points in our DFT code with r²SCAN, at the same k-point, on the structures that VASP relaxed: the perfect cell's and the defect's at charges of +2, +1, 0, −1 and −2, and also as the trapped hole distorts it. The elements' energies are our DFT code's too, as the chemical potentials are. The structures, the spins, the orbitals that decide which states count and the relaxation that follows a capture are VASP's. So are r²SCAN's own gap and band edges above, and the energy by which the perfect crystal traps a carrier, which therefore compares only roughly with the energies here.", "The level (0/−1) isn't settled, since if the localised hole comes out too deep, it comes out too near the valence band. At the level (−1/−2) the hole is localised on a pair of O that were 2.82 Å apart. Its energy is taken from the orbital that it empties, in the distorted cell with that orbital filled, since r²SCAN would spread it out, and moves with the valence-band top from r²SCAN to HSE06.", "At a charge of −2, it has 6 O at 2.00 Å, where Nb had 6 O at 1.98 Å. At a charge of 0, with two unpaired electrons and 67% of the atoms' spin on six O, it has 6 O at 1.97 Å, where Nb had 6 O at 1.98 Å. At a charge of +1, with one unpaired electron and 39% of the atoms' spin on two O, it has 6 O at 1.85 to 2.01 Å, where Nb had 6 O at 1.98 Å, and lies 0.3 Å off the site, and two O have formed a bond of 1.54 Å. At a charge of −1 the defect has the localised hole. It is shared by two O, which close from 2.82 to 2.63 Å and hold 56% and 23% of its orbital.", "At a charge of −1 the defect can capture an electron from the conduction-band bottom, which frees 3.79 eV. The atoms then move, by 2.5 amu^½ Å in mass-weighted distance, and give 0.97 eV to phonons, so the emission peaks at 2.82 eV. Of that relaxation, 0.39 eV is the correction for the cell's size, mostly for the ions' polarisation beyond it. The motion and its forces are only those within the cell. By the forces that set off that motion, the phonons' mean energy is 52 meV, and so the Huang–Rhys factor is 19. That makes the band 0.53 eV wide at half its height in the cold, and 0.61 eV at 300 K. The two states' parabolas cross 2.0 eV up, which is the classical barrier to capture without light. Any error in HSE06's gap passes into these energies. Stiff modes rule the phonons' mean energy, so the Huang–Rhys factor is a lower bound. The electron is taken from its band's edge, though by this method it first traps itself in this crystal, by 0.55 eV, which would lower the zero-phonon line by as much. In our tests in GaN, this method's emission peaks were 0.15 to 0.9 eV too low.", "This method gives each carrier all of its band edge's move from r²SCAN to HSE06, or none of it, though a carrier may really take a part. Carriers that several atoms near the defect share are given none, which may leave the calculated state too low at a charge of +1 and 0. Carriers in a wide orbital are given all of it, which raises the calculated state by 1.5 eV at a charge of +2, and may be too much. So the energy at a charge of +2, +1 or 0 turns on that, and isn't settled. That leaves the list of stable charges and the levels (+1/0) and (0/−1) unsettled.", "At a charge of +1, but for the move of the valence-band top to HSE06's, holes are bound hardly more deeply than in the perfect crystal, if at all, and may lie on the host. So that charge isn't counted. By this method a hole also traps itself in the perfect crystal, by 0.39 eV, so no more than the rest of its depth binds it to the defect. Whether a charge more positive than 0 is stable isn't known, since that turns on an energy that this method can't give.", "O₂ is taken as no richer than at 1000 K and 1 bar, and all else is at 0 K. With the Fermi level near enough to the conduction-band bottom its energy is below zero, so it would form until it had pushed the Fermi level back.", "With two or more holes, this defect may have a lower structure than the search found, since two O atoms can then bond, and not every pair was tried. So the values that this is likeliest to change aren't given, and the others are for the structures that were found."]}, "run_times": {"this_property": ["Our DFT code, r²SCAN single point, 8 runs: from 7 s (10 atoms, 4×4×4 k-mesh) to 91 s (60 atoms, 1 k-point, spin-polarised) on 4 vCPUs, summing to 4.7 min.", "Our DFT code, HSE06 single point with band energies (10 atoms, 4×4×4 k-mesh, bands at 4 k-points): 27 s on 16 vCPUs (AMD EPYC).", "Our DFT code, r²SCAN single point with band energies, 2 runs (10 atoms, 6×6×6 k-mesh): 6 s (bands at 16 k-points) and 10 s (bands at 4 k-points) on 4 vCPUs.", "Our DFT code, r²SCAN DFPT Γ-point phonons, permittivity and Born charges with their ground state (10 atoms, 4×4×4 k-mesh, further k-points of its own for the field's response): 14 s on 16 vCPUs (AMD EPYC).", "pydefect, finite-size charge corrections, 25 runs: 2 to 5 s each on 4 vCPUs (AMD EPYC), summing to 54 s.", "Its runs, timed or not, include those on the perfect crystal, and any on an element, but not those behind its hull of competing phases."]}}